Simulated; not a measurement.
{"formula": "Er3CuSnS7", "space_group": "P6_3", "property": "doping limits", "method": {"name": "r²SCAN supercells of the charged native defects, at one k-point, corrected for their size, and set against HSE06's band edges", "program": "VASP 6.6.1, with our DFT code for the band edges and the permittivity, and pydefect 0.10.1 for the correction", "known_error": "Where two crystals' limits differed by 0.75 eV or more, the one with the lower value had reached the higher measured carrier density in 26 of 26 p-type pairs, mostly against three oxides, and 36 of 47 n-type ones, and in wide gaps the limits can be too hopeful by 0.7 eV or more."}, "notes": ["The limits are from vacancies of Er, Cu, Sn and S; the vacancy of a whole SnS₄ ion; interstitial Er, Cu, Sn and S; the antisites S on Er, S on Cu, S on Sn, Er on S, Er on Cu, Cu on S, Sn on Er, Sn on Cu, Er on Sn, Cu on Er, Cu on Sn and Sn on S. Net charges are in brackets, with any spin. With its electrons paired, each is taken at its usual charges, or, if it has none, at growing charges of both signs, up to one that is too great for it, and beyond 4 only as far as its ions' full charges lead. Unpaired electrons are tried where one of those states has a level for them. A listed state needn't be the defect's stable one anywhere in the gap, and at a high charge may include carriers that the host traps beside it. No molecular ion was calculated as an interstitial. The supercell has 48 atoms, and its images lie 9.6 Å apart. There, at one mean-value k-point, away from Γ, VASP relaxed 139 defect structures with PBEsol, and then, with r²SCAN, each defect's best at each charge that it held. A relaxation stops, often at its first step in the second functional, once it is predicted to gain under 4 meV more in the first or 8 meV in the second, and that gain is counted. One that runs out of steps may have up to 50 meV left. The size correction (after Kumagai and Oba) uses a static permittivity of 14.8 to 16.1 by axis.", "A limit is the Fermi level at which the first of these native defects costs nothing, and says nothing of whether a dopant dissolves or is shallow.", "The remaining notes are on the crystal's structure and ground state.", "Er is calculated as trivalent, with its 4f electrons held in the core, so their moment and levels are left out. Its PAW file is pslibrary's, regenerated with an added f projector that was set by agreement with VASP.", "r²SCAN puts Cu's and Ag's filled d levels too high, so such a compound's gap is typically 0.6 to 1.1 eV too narrow, and can close.", "The ground state's values with spin–orbit coupling are our DFT code's without it, plus the changes that VASP finds in r²SCAN, since our DFT code can't add it with our PAW files that hold 4f electrons in the core."], "values": {"host_band_gap_eV": 2.48, "p_type_limit_above_valence_band_eV": 0.43, "n_type_limit_below_conduction_band_eV": 0.83, "growth_for_these_limits": "the only one that competing phases leave"}, "structure": {"cell": {"a": 9.634, "c": 6.234}, "sites": [["Er", "6c", 0.1553, 0.3604, 0], ["Cu", "2a", 0, 0, 0.1217], ["Sn", "2b", "1/3", "2/3", 0.4358], ["S", "2b", "1/3", "2/3", 0.8182], ["S", "6c", 0.0817, 0.5592, 0.2521], ["S", "6c", 0.1191, 0.2628, 0.5859]], "relaxed_in": "r²SCAN", "starting_structure": "a calculated one from the Materials Project"}, "ground_state": {"method": "r²SCAN", "program": "our DFT code", "energy_above_hull_meV_per_atom": 31, "magnetic_order_without_4f_moments": "none"}, "notes_on_the_results": {"notes": ["Aligned by the mean electrostatic potential, HSE06's valence-band top lies 0.52 eV below r²SCAN's, and its conduction-band bottom 0.17 eV above r²SCAN's, whose gap is 1.80 eV with the supercell's settings. These values leave out spin–orbit coupling, which narrows the ground state's gap by 0.02 eV. The 4f electrons of Er are held in the core, so any band edge, level or trapping that they would bring is left out. HSE06 can make a gap this wide too narrow, and both limits too hopeful. In our tests the limits were up to 0.7 eV too hopeful in main-group oxides and nitrides, and the gaps fell shortest in salts, while those of titanates and a tantalate were about right. The chemical potentials are bounded by the crystal's competing phases, calculated in our DFT code with r²SCAN at 0 K. Any lower form of its own formula is ignored. These energies put the crystal 31 meV per atom above its competing phases of other formulas, so it is taken as level with them, which narrows the chemical potentials' range or fixes them.", "p-type limit: 0.43 eV, counted from the valence-band top into the gap. With the Fermi level there, Sn on Cu (3+) costs nothing. This is with chemical potentials, counted from the elements at 0 K, of −5.27 eV for Er, −0.34 eV for Cu, −0.49 eV for Sn and −0.49 eV for S, in equilibrium with solid Er₂S₃ (structure by analogy), solid SnS₂ from the Materials Project, solid Sn₂S₃ from the Materials Project and solid Cu₃SnS₄ from Alexandria. The limit depends on how stable solid Cu₃SnS₄ really is, for which only a predicted structure was used.", "In that growth, with the Fermi level at the valence-band top, the formation energies, in the order in which the donors would pin it, are −1.28 eV for Sn on Cu (3+), −0.61 eV for Er on Cu (2+), −0.30 eV for Sn on Cu (2+, spin 1/2), −0.30 eV for the S vacancy (2+), 0.02 eV for interstitial Cu (+), 0.54 eV for interstitial Sn (4+), 0.65 eV for the SnS₄ vacancy (4+), 0.17 eV for Sn on Er (+), 0.88 eV for S on Cu (3+), 1.00 eV for interstitial Sn (3+, spin 1/2), 2.27 eV for Er on S (6+, spin 1/2), 2.00 eV for Er on S (5+), 1.48 eV for Cu on S (3+), 1.53 eV for Er on S (3+), 1.72 eV for interstitial Er (3+), 1.15 eV for interstitial Sn (2+), 0.71 eV for the S vacancy (+, spin 1/2), 1.43 eV for S on Cu (2+, spin 1/2), 2.86 eV for Er on S (4+, spin 1/2), 0.79 eV for Cu on S (+), 0.87 eV for Sn on Cu (+), 2.00 eV for Cu on S (2+, spin 1/2), 2.61 eV for interstitial Er (2+, spin 1/2), 2.67 eV for Er on S (2+, spin 1/2), 3.31 eV for S on Sn (2+), 1.85 eV for S on Cu (+), 2.58 eV for interstitial Sn (+, spin 1/2), 2.69 eV for S on Er (+), 2.92 eV for S on Sn (+, spin 1/2) and 3.67 eV for Er on S (+). Where a defect costs more at a greater charge, by these energies it never takes that charge with the Fermi level in the gap. Sn on Cu (3+) has 6 S at 2.41 to 2.85 Å and 1 Cu at 2.57 Å, where Cu had 3 S at 2.21 Å, and lies 1.0 Å off the site.", "n-type limit: 0.83 eV, counted from the conduction-band bottom into the gap. With the Fermi level there, the Cu vacancy (−) costs nothing. This is in the same growth. The limit depends on how stable solid Cu₃SnS₄ really is, for which only a predicted structure was used.", "In that growth, with the Fermi level at the conduction-band bottom, the formation energies, in the order in which the acceptors would pin it, are −0.83 eV for the Cu vacancy (−), −0.77 eV for Sn on Er (−), −1.79 eV for the Er vacancy (3−), −1.72 eV for Cu on Sn (3−), −0.99 eV for Cu on Er (2−), −0.79 eV for Cu on Sn (2−, spin 1/2), −0.54 eV for the Er vacancy (2−, spin 1/2), −1.01 eV for the Sn vacancy (4−), −1.12 eV for the Sn vacancy (5−, spin 1/2), −0.46 eV for S on Er (3−), −0.32 eV for S on Er (5−), −0.14 eV for S on Er (4−, spin 1/2), 0.02 eV for the Sn vacancy (3−, spin 1/2), 0.06 eV for Er on Sn (−), 0.33 eV for the S vacancy (2−), 0.50 eV for S on Er (2−, spin 1/2), 1.07 eV for Cu on S (3−), 0.39 eV for Cu on Er (−, spin 1/2), 1.35 eV for interstitial S (2−), 2.41 eV for Sn on S (2−), 1.49 eV for S on Er (−), 1.81 eV for interstitial S (−, spin 1/2), 2.25 eV for Cu on S (−), 3.13 eV for Sn on S (−, spin 1/2) and 5.10 eV for Er on S (−). Where a defect costs more at a greater charge, by these energies it never takes that charge with the Fermi level in the gap. For a lower form of S on Er (2−, spin 1/2), a lower form of Er on S (−), Er on S (3−), a lower form of Cu on S (−) and a lower form of Cu on S (3−) there is only a rough estimate from PBEsol, by which each would pin the Fermi level later. Around the Cu vacancy (−), its 3 nearest S (at first 2.21 Å away) move about 0.05 Å inwards.", "S on Er (3+), S on Er (2+) and Er on Cu (3+) are left out, since each doesn't hold that charge here, and takes electrons from the valence band or from distant atoms. The S vacancy (−), Er on S (2−) and Cu on S (2−) are left out, since each doesn't hold that charge here, and gives electrons to the conduction band or to distant atoms. Whether a defect holds a charge was tested only in PBEsol or r²SCAN, so a state that is left out might be held with the Fermi level between r²SCAN's band edge and HSE06's. The p-type limit lies beyond r²SCAN's own band edge, so such a state could pin the Fermi level sooner. A hole or an electron in a wide orbital that is made of a band's own states is taken to move with that band's edge from r²SCAN to HSE06. The formation energies above include that change, which is 1.03 eV for S on Sn (2+), 0.52 eV for S on Sn (+, spin 1/2), 0.17 eV for interstitial S (−, spin 1/2) and 0.17 eV for S on Er (4−, spin 1/2)."]}, "run_times": {"this_property": ["Our DFT code, r²SCAN single point (24 atoms, 36 k-points): 29 s on 4 vCPUs (Intel Xeon).", "Our DFT code, HSE06 single point with band energies (24 atoms, 36 k-points, bands at 2 k-points): 4.6 min on 16 vCPUs (AMD EPYC).", "Our DFT code, r²SCAN single point with band energies (24 atoms, 45 k-points, bands at 4 k-points): 57 s on 4 vCPUs (Intel Xeon).", "Our DFT code, r²SCAN DFPT Γ-point phonons, permittivity and Born charges with their ground state (24 atoms, 45 k-points, 288-point k-mesh for the field's response in a reduced basis): 19 min on 16 vCPUs (AMD EPYC).", "pydefect, finite-size charge corrections, 194 runs: 1 to 3 s each on 4 vCPUs, summing to 7.6 min.", "Its runs, timed or not, include those on the perfect crystal, and any on an element, but not those behind its hull of competing phases."]}}